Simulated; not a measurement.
{"formula": "Ta5Ir4Pd", "space_group": "P4/mmm", "property": "relaxed structure and formation energy", "method": {"name": "r²SCAN", "program": "dft", "known_error": "On alloys and other crystals with few anions or none in our tests, it missed measured formation enthalpies by 0.05 eV per atom and volumes by 1.5% on average. Its competing phases and elements may have used any of our builds. Put on one zero, their energies agreed within 0.13 meV per atom in nine of ten, but about one magnetic run in fifty ended in another state."}, "notes": ["A learned potential took the relaxation's first steps, and DFT finished it. No distortion of lower symmetry was looked for, except any that an order of spins or orbitals brings, so the crystal may be unstable against one.", "The values with spin–orbit coupling rest on a further run, with no atom moved. All the others leave it out.", "The hull is built from a list of measured and predicted phases of these elements, in the same method. Most of those were relaxed by a learned potential and then loosely by DFT, which in a few left the potential's cell as it was.", "In our tests the cohesive energies of 22 transition metals missed by 0.4 eV per atom on average, and a compound carries its elements' errors in proportion.", "The states at the Fermi level are averaged over about 0.1 eV.", "A label such as Ta1 counts that element's sites, in the structure's order.", "The formation energy is relative to bcc Ta, fcc Ir and fcc Pd (ferromagnetic in r²SCAN, unlike the real metal; the moments lower that metal by about 10 meV per Pd atom).", "Our list of phases has no other structure of this formula, so none was compared."], "values": {"formation_energy_eV_per_atom": -0.578, "energy_above_hull_meV_per_atom": 37, "cohesive_energy_eV_per_atom": 7.82, "band_gap_eV": 0.0, "states_at_fermi_level_per_eV_per_atom": 0.69, "unenhanced_sommerfeld_coefficient_mJ_per_K2_per_mol_of_atoms": 1.63, "density_g_per_cm3": 18.6, "volume_Å3_per_atom": 15.89, "magnetic_order": "none", "formation_energy_with_spin_orbit_eV_per_atom": -0.58, "band_gap_with_spin_orbit_eV": 0.0, "states_at_fermi_level_with_spin_orbit_per_eV_per_atom": 0.71, "dimensions_of_bonding": 3, "is_polar": false, "nearest_neighbours_Å": {"Ta–Ir": 2.77, "Pd–Pd": 2.85}, "neighbours": {"Ta1": "8 Ir at 2.79 Å and 4 Ta at 2.85 Å [cuboctahedron]", "Ta2": "8 Ir at 2.80 Å and 4 Ta at 2.85 Å [cuboctahedron]", "Ta3": "4 Ir at 2.77 Å, 4 Ta at 2.85 Å and 4 Pd at 2.87 Å [cuboctahedron]", "Ir1": "8 Ta (4 at 2.79 and 4 at 2.80 Å) and 4 Ir at 2.85 Å [cuboctahedron]", "Ir2": "8 Ta (4 at 2.77 and 4 at 2.80 Å) and 4 Ir at 2.85 Å [cuboctahedron]", "Pd": "4 Pd at 2.85 Å and 8 Ta at 2.87 Å [cuboctahedron]"}, "shortest_distances_of_other_pairs_Å": {"Ir–Pd": 3.95}, "lowest_mixture_of_other_formulas": [{"formula": "TaIr", "space_group": "Cmcm", "share_of_atoms": 0.733, "formation_energy_eV_per_atom": -0.652, "structure_is_by_analogy": true}, {"formula": "Ta3Ir", "space_group": "Pm-3n", "share_of_atoms": 0.133, "formation_energy_eV_per_atom": -0.542, "structure_is_by_analogy": true}, {"formula": "TaPd3", "space_group": "I4/mmm", "share_of_atoms": 0.133, "formation_energy_eV_per_atom": -0.481, "structure_is_from": "the Materials Project"}], "energy_above_that_mixture_meV_per_atom": 37}, "structure": {"cell": {"a": 2.853, "c": 19.524}, "sites": [["Ta", "1a", 0, 0, 0], ["Ta", "2g", 0, 0, 0.1981], ["Ta", "2g", 0, 0, 0.3952], ["Ir", "2h", 0.5, 0.5, 0.0984], ["Ir", "2h", 0.5, 0.5, 0.2977], ["Pd", "1d", 0.5, 0.5, 0.5]], "relaxed_in": "r²SCAN", "before_relaxation": {"source": "a calculated one from the Alexandria database", "space_group": "P4/mmm", "cell": {"a": 2.872, "c": 19.65}, "sites": [["Ta", "1a", 0, 0, 0], ["Ta", "2g", 0, 0, 0.1983], ["Ta", "2g", 0, 0, 0.3946], ["Ir", "2h", 0.5, 0.5, 0.0984], ["Ir", "2h", 0.5, 0.5, 0.298], ["Pd", "1d", 0.5, 0.5, 0.5]]}}, "notes_on_the_results": {"notes": ["The TaIr in the mixture lies 11 meV per atom below a measured form, which is in space group Pmma (COD 1523600).", "No lower state came from starting with parallel or opposed spins."]}, "run_times": {"relaxation_and_ground_state": ["The learned potential PET-MAD, first guess at the structure, which DFT may not use (10 atoms): 21 s on 4 vCPUs (AMD EPYC).", "r²SCAN single point, 12 runs: from 9 s (10 atoms, 196 k-points, light settings) to 44 s (10 atoms, 196 k-points, spin-polarised, light settings) on 4 vCPUs (AMD EPYC), summing to 4.5 min.", "r²SCAN single point (20 atoms, 121 k-points, spin-polarised, light settings): 15 s on 16 vCPUs (AMD EPYC).", "r²SCAN relaxation (10 atoms, 242 k-points, 5 steps): 21 s on 4 vCPUs (AMD EPYC).", "r²SCAN relaxation (10 atoms, 576 k-points, 4 steps): 15 s on 16 vCPUs (AMD EPYC).", "r²SCAN single point with band energies (10 atoms, 288 k-points, bands at 155 k-points): 8 s on 16 vCPUs (AMD EPYC).", "r²SCAN single point with density of states (10 atoms, 100 k-points, 800-point k-mesh for the density of states): 19 s on 4 vCPUs (AMD EPYC).", "r²SCAN+SOC single point with density of states (10 atoms, 100 k-points, 800-point k-mesh for the density of states): 20 s on 16 vCPUs (AMD EPYC).", "Together these used 37 vCPU-minutes."]}}